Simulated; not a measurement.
{"formula": "SrWO4", "space_group": "I4_1/a", "property": "lattice thermal conductivity", "of": {"temperature_K": 300}, "method": {"name": "the phonons' Boltzmann equation with three-phonon, four-phonon and isotope scattering, and wave-like tunnelling between branches, on forces from r²SCAN", "program": "The DFT code, phono3py 4.13 and FourPhonon 1.3, with our own scripts for the force constants", "known_error": "In our test of r²SCAN near 300 K on 44 crystals that are bonded in three dimensions, it lay typically 13% above single crystals' measured values and 50% above polycrystals', and one in ten was off by a factor of 2."}, "notes": ["The crystal is taken as perfectly ordered, and any mixing of its elements on one kind of site, as in a solid solution, would usually lower the conductivity, and greatly if their masses differ widely.", "The conductivity is a mean over directions, for the perfect lattice as it is at 0 K, whether or not that survives to this temperature.", "The force constants were fitted to the forces in 118 randomly displaced supercells, with Born charges found by perturbation theory with r²SCAN.", "The strongest bonds set the cubic forces' share, which says little of a loosely held atom.", "The carriers' medians are weighted by the heat that each mode carries, and that of the free path needn't be the product of the other two. These medians follow whichever modes still carry the heat, so more scattering can raise them.", "Branches are counted from the lowest at each wavevector.", "The phonons' mesh has 810 wavevectors, and a listed mode's share of the heat is that of all its equivalent wavevectors together. The modes nearest Γ also stand for the longer waves that the mesh misses, so their shares, and those of the lowest frequencies, depend on the mesh.", "Tunnelling between branches is in the conductivity, and is left out of the shares of the heat and of the medians. Tunnelling isn't calculated again for any figure in grains, with one isotope or without four-phonon scattering.", "The grains' walls are taken to scatter every phonon.", "Wavevectors q are in the reciprocal axes of the conventional cell.", "The values leave out spin–orbit coupling.", "The remaining notes are on the crystal's structure and ground state.", "In a wide-gap oxide of Ti, V, Nb, Ta, Mo or W, the gap in r²SCAN is typically 0 to 15% below the measured edge of absorption, by our tests."], "structure": {"origin_choice": 2, "cell": {"a": 5.431, "c": 11.936}, "sites": [["Sr", "4a", 0, 0.25, 0.125], ["W", "4b", 0, 0.25, 0.625], ["O", "16f", 0.1411, 0.015, 0.7076]], "relaxed_in": "r²SCAN", "starting_structure": "a calculated one from the Materials Project"}, "values": {"conductivity_W_per_m_K": 3.1, "conductivity_by_axis_W_per_m_K": {"a": 3.2, "b": 3.2, "c": 3.0}, "isotopically_pure_conductivity_W_per_m_K": 3.1, "conductivity_in_100_nm_grains_W_per_m_K": 2.4, "lattice_thermal_diffusivity_mm2_per_s": 1.4, "isochoric_heat_capacity_MJ_per_m3_K": 2.16, "heat_carriers": {"median_free_path_nm": 19, "median_speed_km_per_s": 2.2, "median_lifetime_ps": 8.2, "percent_of_heat_capacity_that_carries_half_the_heat": 1.3}, "frequency_below_which_heat_is_carried_cm-1": {"50%": 48, "90%": 214}, "percent_of_heat_by_frequency_cm-1": {"0 to 50": 52, "50 to 100": 27, "100 to 150": 6, "150 to 200": 4, "200 to 250": 3, "250 to 300": 1, "300 to 350": 1, "350 to 400": 2, "over 400": 3}, "percent_of_heat_by_branch": {"1": 27, "2": 23, "3": 23, "4": 4, "5": 2, "6": 2, "7 to 36": 20}, "modes_that_carry_the_most_heat": [{"branch": 3, "at": "q = (1/9, 0, 0)", "equivalent_wavevectors": 4, "frequency_cm-1": 30, "speed_km_per_s": 4.5, "lifetime_ps": 26, "percent_of_heat": 4.3}, {"branch": 3, "at": "q = (1/9, 0, 1/5)", "equivalent_wavevectors": 8, "frequency_cm-1": 37, "speed_km_per_s": 4.1, "lifetime_ps": 16, "percent_of_heat": 3.5}, {"branch": 2, "at": "q = (1/9, 0, 0)", "equivalent_wavevectors": 4, "frequency_cm-1": 18, "speed_km_per_s": 3.2, "lifetime_ps": 35, "percent_of_heat": 3.0}, {"branch": 1, "at": "q = (1/9, 1/9, 0)", "equivalent_wavevectors": 4, "frequency_cm-1": 20, "speed_km_per_s": 2.7, "lifetime_ps": 54, "percent_of_heat": 2.7}, {"branch": 1, "at": "q = (1/9, 0, 1/5)", "equivalent_wavevectors": 8, "frequency_cm-1": 20, "speed_km_per_s": 2.2, "lifetime_ps": 41, "percent_of_heat": 2.6}, {"branch": 3, "at": "q = (0, 0, 1/5)", "equivalent_wavevectors": 2, "frequency_cm-1": 22, "speed_km_per_s": 3.9, "lifetime_ps": 50, "percent_of_heat": 2.4}, {"branch": 1, "at": "q = (1/9, 0, 0)", "equivalent_wavevectors": 4, "frequency_cm-1": 16, "speed_km_per_s": 2.3, "lifetime_ps": 49, "percent_of_heat": 2.2}, {"branch": 3, "at": "q = (1/9, 1/9, 1/5)", "equivalent_wavevectors": 8, "frequency_cm-1": 48, "speed_km_per_s": 4.0, "lifetime_ps": 11, "percent_of_heat": 2.0}], "heat_capacity_weighted_anharmonic_linewidth_percent_of_frequency": 2.2, "cubic_forces_at_classical_thermal_displacements_percent_of_harmonic": 14, "four_phonon_percent_of_heat_carrying_phonons_scattering": 6, "tunnelling_percent_of_conductivity": 8}, "measured": ["The measured thermal conductivity of the lattice is 3.13 W/(m K), along a, at 303 K, by the laser flash method, on a single crystal (Fan et al., Journal of Applied Physics, 2006).", "The measured thermal conductivity of the lattice is 2.95 W/(m K), along c, at 303 K, by the laser flash method, on a single crystal (Fan et al., Journal of Applied Physics, 2006).", "Defects scatter too, so a real sample's value tends to lie below a perfect crystal's.", "Measured: thermal conductivity 3 W/(m K) (single crystal, 298 K).", "Measured: thermal conductivity 3.133 W/(m K) (in the basal plane, 303.15 K, laser flash diffusivity with DSC specific heat).", "Measured: thermal conductivity 2.948 W/(m K) (scheelite, along c).", "Measured: thermal conductivity 2.948 W/(m K) (along c, 303.15 K, laser flash diffusivity with DSC specific heat)."], "ground_state": {"method": "r²SCAN", "program": "dft", "energy_above_hull_meV_per_atom": 0, "magnetic_order": "none"}, "notes_on_the_results": {"notes": ["The conductivity would be 8% higher without four-phonon scattering, and unchanged in the relaxation-time approximation.", "Our own correction for the longest sound waves, which phono3py's mesh samples poorly, gives 11% of the conductivity.", "A separate calculation of its harmonic spectrum, by frozen waves, found no imaginary mode at its own wavevectors."]}, "run_times": {"this_property": ["Drawing of randomly displaced supercells: 2 s on 4 vCPUs (AMD EPYC).", "r²SCAN single point, 102 runs: from 9 s (36 atoms, 4 k-points) to 56 s (60 atoms, 4 k-points) on 4 vCPUs, summing to 46 min.", "r²SCAN single point, 20 runs: from 8 s (60 atoms, 6 k-points) to 27 s (60 atoms, 2×2×2 k-mesh) on 16 vCPUs, summing to 3.6 min.", "r²SCAN DFPT permittivity and Born charges with their ground state (12 atoms, 75 k-points): 42 s on 16 vCPUs (Intel Xeon).", "phono3py and FourPhonon, phonon Boltzmann transport with three-phonon scattering and randomly sampled four-phonon processes, after a fit of force constants to given forces (12 atoms, 810 three-phonon q-points): 3.0 min on 16 vCPUs (AMD EPYC).", "Together these used 5.0 vCPU-hours."]}}